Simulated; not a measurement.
{"formula": "ZrSn2Se4", "space_group": "Pbam", "property": "spin–orbit splittings at the band edges", "method": {"name": "r²SCAN with spin–orbit coupling", "program": "dft", "known_error": "In our tests on 11 semiconductors with no atom heavier than tellurium, r²SCAN's split-off energies were typically 5% under the measured ones (in Carrier and Wei, arXiv:cond-mat/0403409), while its gaps are usually too narrow, and its spin splittings have had only one test against measurement (Sakano et al., arXiv:1205.3005)."}, "notes": ["The bands, and so the gap, were made self-consistent with spin–orbit coupling, with no atom moved.", "The crystal has an inversion, which with time reversal keeps every level twofold, so no band's spins are split.", "Coordinates of k are in the reciprocal axes of the conventional cell."], "caution": "The crystal's structure or ground state is in some doubt; see the notes after the results.", "structure": {"cell": {"a": 7.953, "b": 12.875, "c": 3.896}, "sites": [["Zr", "2a", 0, 0, 0], ["Sn", "4h", 0.1628, 0.3479, 0.5], ["Se", "4g", 0.1099, 0.8011, 0], ["Se", "4h", 0.2237, 0.0505, 0.5]], "relaxed_in": "r²SCAN+rVV10", "starting_structure": "a calculated one from the Alexandria database"}, "values": {"r²SCAN_gap_without_the_coupling_eV": 0.72, "r²SCAN_gap_with_the_coupling_eV": 0.7, "valence_top_at": "near k = (0.36, 0, 0)", "conduction_bottom_at": "near k = (0.13, 0, 0)", "valence_spin_splitting_meV": 0, "valence_spin_splitting_coefficient_α_eV_Å": 0, "conduction_spin_splitting_meV": 0, "conduction_spin_splitting_coefficient_α_eV_Å": 0}, "ground_state": {"method": "r²SCAN+rVV10", "program": "dft", "energy_above_hull_meV_per_atom": 38, "magnetic_order": "none"}, "notes_on_the_results": {"notes": ["Without the coupling, neither edge is a threefold level that lies clear of the other bands, so no split-off energy is given.", "The remaining notes are on the crystal's structure and ground state.", "At its size, the gap in r²SCAN+rVV10 is typically 20 to 40% too narrow, by our tests, and can be under half the real one."]}, "run_times": {"this_property": ["r²SCAN single point, 2 runs (14 atoms): 12 s (24 k-points) and 26 s (120 k-points) on 4 vCPUs (AMD EPYC).", "r²SCAN single point with band energies (14 atoms, 60 k-points, bands at 91 k-points): 16 s on 16 vCPUs (AMD EPYC).", "r²SCAN single point with band energies (14 atoms, 60 k-points, bands at 17 k-points): 20 s on 4 vCPUs (AMD EPYC).", "r²SCAN+SOC single point with band energies (14 atoms, 48 k-points, with a search for the band edges over many further k-points): 20 s on 16 vCPUs (AMD EPYC).", "Together these used 13 vCPU-minutes."]}}